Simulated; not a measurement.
{"formula": "K2Mg2Se2S", "space_group": "C2/m", "property": "orbital make-up of the electronic states", "method": {"name": "r²SCAN+rVV10, with Löwdin's projections of the states", "program": "our DFT code", "known_error": "In our tests on 61 crystals, our DFT code and VASP agreed within 0.05 eV on a centre and 1 point on a share nine times in ten, but another choice of orbitals often changes a share by 10 to 60% of itself, and typically moves a centre by 0.1 eV, or by 0.3 for an early metal's d and 0.7 for a metal's p."}, "notes": ["Our DFT code projects the states on free atoms' orbitals, made orthogonal by Löwdin's method, and our own script averages over energy, so counts and shares are approximate.", "A shell's centre is the mean energy of the middle 80% of its filled states, over all its element's atoms, and its marks are the means around their 10% and 90% points. Its count includes its share of the bonds, so a formally empty shell has one too.", "Energies are from the valence-band top, and states are counted down to −17 eV. A shell may have gaps between its marks, so its centre is a mean and needn't be a level. Weight in a distant band can pull a mark far out, and the centre too.", "The shares of the highest filled and the lowest empty state are means over any states that are degenerate with them. Those within 0.3 eV can differ, since a flatter band nearby can outweigh that state.", "These states are calculated without spin–orbit coupling, which would split Se 4p.", "The remaining notes are on the crystal's structure and ground state.", "The gap in r²SCAN+rVV10 is typically 20 to 30% too narrow, by our tests."], "caution": "Some of these results are doubtful; see the notes after them.", "structure": {"cell": {"a": 13.795, "b": 4.214, "c": 7.836, "beta": 122.32}, "sites": [["K", "4i", 0.4356, 0, 0.6634], ["Mg", "4i", 0.1891, 0, 0.0728], ["Se", "4i", 0.1901, 0, 0.7381], ["S", "2a", 0, 0, 0]], "relaxed_in": "r²SCAN+rVV10", "starting_structure": "a calculated one from the Alexandria database"}, "values": {"filled_shells": {"K 3p": {"electrons_per_atom": 6.0, "centre_eV": -13.0, "lower_mark_eV": -13.1, "upper_mark_eV": -12.9}, "Se 4p": {"electrons_per_atom": 5.4, "centre_eV": -1.45, "lower_mark_eV": -2.9, "upper_mark_eV": -0.5}, "S 3p": {"electrons_per_atom": 5.5, "centre_eV": -1.05, "lower_mark_eV": -2.8, "upper_mark_eV": -0.2}}, "shares_within_0.3_eV_of_the_valence_band_top_percent": {"S 3p": 71, "Se 4p": 26, "the rest": 3}, "shares_within_0.3_eV_of_the_conduction_band_bottom_percent": {"Se 4p": 4, "S 3p": 1, "the rest": 95}, "shares_of_the_highest_filled_state_percent": {"S 3p": 89, "Se 4p": 9, "the rest": 2}, "shares_of_the_lowest_empty_state_percent": {"Se 4p": 2, "the rest": 98}}, "ground_state": {"method": "r²SCAN+rVV10", "program": "our DFT code", "energy_above_hull_meV_per_atom": 20, "magnetic_order": "none"}, "notes_on_the_results": {"notes": ["The highest energy at which K 3p holds most of the states is −12.86 eV, and the next band begins 0.85 eV above that.", "The rest of the states lies in shells that aren't named, such as most elements' outer s, or in no orbital, as between the atoms. At the conduction-band bottom it is so large that the named shells are a poor description. Most metals' empty p shells aren't projected on, so their neighbours' counts and shares take in part of that weight."]}, "run_times": {"this_property": ["Our DFT code, r²SCAN+rVV10 single point with density of states (7 atoms, 7×7×7 k-mesh, 15×15×15 k-mesh for the density of states): 50 s on 16 vCPUs (Intel Xeon)."]}}